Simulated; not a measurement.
{"formula": "Fe2BP3O12", "space_group": "P6_3/m", "property": "the band gap in LAK, TASK, mTASK or HLE17, semilocal stand-ins for a hybrid", "method": {"name": "a meta-GGA made for gaps, starting from the crystal as relaxed in r²SCAN+U (U = 2.5 eV on Fe)", "program": "VASP 6.6.1", "settings": {"functional": "LAK"}, "run_in": "LAK", "in_general": "Each meta-GGA is self-consistent on the ground state's structure and magnetic order, without spin–orbit coupling. Against measured gaps, our mean signed errors for s–p semiconductors and for insulators over 4.5 eV were: TASK +0.1 and −0.5 eV, mTASK +0.4 and +0.5, LAK −0.2 and −2.4, HLE17 −0.3 and −1.7, and r²SCAN −0.6 and −2.5. All were low for oxides with empty d shells, and TASK averaged −0.7 in oxides and fluorides. VASP gives the levels, and our own scripts find the band edges. Any check in GPAW calls Libxc through a wrapper of our own for LAK and HLE17, and makes some of its PAW files afresh."}, "structure": {"cell": {"a": 8.037, "c": 7.44}, "sites": [["Fe", "4f", "1/3", "2/3", 0.0485], ["B", "2a", 0, 0, 0.25], ["P", "6h", 0.3601, 0.0452, 0.25], ["O", "6h", 0.0577, 0.1903, 0.25], ["O", "6h", 0.1251, 0.5219, 0.25], ["O", "12i", 0.1629, 0.7298, 0.5798]], "relaxed_in": "r²SCAN+U (U = 2.5 eV on Fe)", "starting_structure": "a measured one from the Crystallography Open Database"}, "values": {"band_gap_in_LAK_in_eV": 2.62, "excess_of_the_least_direct_gap_over_the_band_gap_in_LAK_in_eV": 0.03}, "notes_on_the_results": {"notes": ["Band gap in LAK, by VASP, on the structure and in the magnetic order that r²SCAN+U gave: 2.62 eV, indirect, from L to Γ. The least direct gap is 2.65 eV, at A.", "Band gap in r²SCAN+U itself, by our DFT code in the ground state: 2.99 eV, indirect, from L to Γ.", "Moments within atomic spheres in LAK: Fe 3.99 μB (r²SCAN+U has 4.02)."]}, "run_times": {"this_calculation": ["VASP, LAK ground state and band-edge search, including its r²SCAN start (36 atoms, 3×3×3 k-mesh, spin-polarised): 80 min on 16 vCPUs (AMD EPYC)."]}}